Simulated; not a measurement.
{"material": "amorphous Ti₀.₆Ga₀.₄O₁.₈ on GaN", "family": "amorphous insulators on GaN and silicon carbide", "design": {"channel": "GaN", "host": "Ti", "guest": "Ga", "share": 0.4, "nitrogen": 0}, "what": "one cell of amorphous Ti₀.₆Ga₀.₄O₁.₈", "formula": "Ga16Ti24O72", "method": "Quenched from the melt with the learned potential PET-MAD, which also gave the vibrations, and relaxed with its cell in r²SCAN (our DFT code). The gap with vibrations is from one snapshot, so its difference from the gap at rest is noisy. A gap is at Γ. It passes over one filled level for every 20 anions, and up to as many empty ones that are spread over fewer than ten atoms. The optical permittivity is from r²SCAN in VASP.", "check_against_measurements": {"summary": "Barriers for holes were compared with 18 photoemission values from three groups, mostly of simple oxides on GaN. A change of insulator within one group's values was 0.63 eV off, against 1.03 eV for predicting no change, but among the metal oxides alone it was hardly better than predicting no change. Barriers for electrons failed the same check (1.6 eV off, no better than no change), and oxynitrides, the interface's own dipole and the other properties are unchecked.", "properties": {"barrier for holes": {"bar": "missed, with an error in a change of 0.63 eV, where 0.5 was allowed and predicting no change gives 1.03", "least_change_taken_as_resolved": "0.65 eV"}}, "failed": {"barrier for electrons": "an error in a change of 1.63 eV, against a bar of 0.50 and 1.60 for predicting no change"}}, "caveats": ["The hybrid's gaps of these glasses can miss those of real films by about 2 eV either way. Silica's is 9.9 eV against a measured 8.9 (Afanas'ev and Stesmans, 2000), and MgO's barriers on GaN are 2.3 eV for holes and 0.1 for electrons, against a measured 1.2 and 2.8 (Supardan and colleagues, 2019)."], "caution": "Some of these results are doubtful; see the notes after them.", "quench_ps": 14.1, "partly_crystallised": false, "density_g_cm3": 3.494, "optical_permittivity_zz": 3.653, "gap_ev": {"r2scan": 3.748, "hse06": 5.021, "dielectric_dependent_pbe0": 5.98, "dielectric_dependent_pbe0_with_vibrations": 5.788}, "cations": {"Ga": {"anions_around": 4.25, "median_bond_angstrom": 1.855}, "Ti": {"anions_around": 4.958, "median_bond_angstrom": 1.889}}, "largest_force_left_ev_angstrom": 0.029, "structure_from_learned_potential": {"lattice_angstrom": [[11.724, 0.0, 0.0], [0.0, 11.724, 0.0], [0.0, 0.0, 11.724]], "sites_fractional": [["O", 0.9535, 0.091, 0.231], ["O", 0.3136, 0.6175, 0.5248], ["O", 0.522, 0.0807, 0.6753], ["O", 0.4287, 0.5978, 0.7566], ["Ti", 0.9913, 0.6326, 0.3814], ["Ti", 0.7414, 0.5371, 0.5907], ["Ga", 0.0898, 0.2913, 0.1499], ["Ti", 0.3304, 0.5292, 0.6519], ["O", 0.0627, 0.2924, 0.5998], ["O", 0.5322, 0.1317, 0.9873], ["O", 0.464, 0.2372, 0.4736], ["Ti", 0.5232, 0.9034, 0.6134], ["O", 0.6331, 0.3406, 0.3566], ["O", 0.6434, 0.4739, 0.1312], ["O", 0.8687, 0.8889, 0.4891], ["Ti", 0.3617, 0.606, 0.3786], ["Ga", 0.2246, 0.3595, 0.8589], ["O", 0.0542, 0.7331, 0.2763], ["O", 0.3295, 0.9804, 0.3546], ["Ga", 0.7567, 0.2894, 0.4398], ["O", 0.7, 0.2274, 0.1253], ["Ga", 0.6132, 0.3398, 0.2028], ["O", 0.4646, 0.8492, 0.9915], ["Ti", 0.5173, 0.3963, 0.4732], ["O", 0.4901, 0.7945, 0.5147], ["O", 0.5135, 0.4151, 0.9275], ["Ti", 0.0043, 0.018, 0.0912], ["O", 0.2937, 0.7396, 0.8863], ["O", 0.7087, 0.1267, 0.4454], ["O", 0.1446, 0.6612, 0.0628], ["O", 0.2445, 0.3912, 0.4699], ["O", 0.9811, 0.8658, 0.085], ["O", 0.3116, 0.2007, 0.6853], ["Ga", 0.0187, 0.855, 0.527], ["O", 0.0354, 0.6963, 0.5204], ["O", 0.5695, 0.6376, 0.9116], ["O", 0.684, 0.4666, 0.7339], ["O", 0.6768, 0.9063, 0.6345], ["O", 0.8839, 0.9047, 0.8164], ["Ti", 0.1977, 0.1262, 0.9492], ["Ti", 0.3711, 0.072, 0.7208], ["Ti", 0.2473, 0.0088, 0.482], ["O", 0.2422, 0.402, 0.7093], ["Ti", 0.8529, 0.2108, 0.164], ["O", 0.1189, 0.9368, 0.4507], ["O", 0.3291, 0.9665, 0.6132], ["O", 0.4752, 0.912, 0.211], ["O", 0.3292, 0.0406, 0.8692], ["Ti", 0.1749, 0.6449, 0.8982], ["O", 0.1355, 0.9579, 0.1915], ["Ti", 0.2204, 0.287, 0.5771], ["Ga", 0.9584, 0.1658, 0.6587], ["Ti", 0.0285, 0.9285, 0.8036], ["O", 0.9427, 0.3171, 0.107], ["O", 0.9445, 0.1234, 0.4987], ["O", 0.4448, 0.4765, 0.3651], ["O", 0.811, 0.085, 0.6675], ["Ti", 0.7028, 0.1306, 0.9683], ["Ga", 0.7655, 0.7662, 0.4589], ["O", 0.2419, 0.5713, 0.2886], ["Ti", 0.5659, 0.1459, 0.5308], ["Ti", 0.0486, 0.6654, 0.6918], ["O", 0.19, 0.4077, 0.1696], ["Ga", 0.7543, 0.9669, 0.7572], ["O", 0.1855, 0.6093, 0.7262], ["O", 0.1192, 0.1548, 0.0822], ["O", 0.4759, 0.85, 0.7587], ["Ti", 0.1073, 0.7956, 0.1518], ["O", 0.5833, 0.7005, 0.1296], ["O", 0.0957, 0.9974, 0.941], ["O", 0.1306, 0.2327, 0.8648], ["Ti", 0.5161, 0.8694, 0.3727], ["Ga", 0.2445, 0.5462, 0.1186], ["O", 0.6613, 0.8359, 0.3676], ["O", 0.8602, 0.0962, 0.0383], ["Ga", 0.9548, 0.4025, 0.6192], ["O", 0.4415, 0.4306, 0.6079], ["O", 0.281, 0.8111, 0.1539], ["O", 0.3253, 0.0562, 0.0857], ["Ti", 0.4654, 0.2823, 0.9991], ["Ga", 0.5534, 0.513, 0.8097], ["Ti", 0.5497, 0.5675, 0.0611], ["Ga", 0.4362, 0.0039, 0.9854], ["Ga", 0.992, 0.1784, 0.3624], ["Ga", 0.8105, 0.0325, 0.5165], ["O", 0.6532, 0.2786, 0.5889], ["O", 0.6225, 0.5146, 0.507], ["O", 0.0415, 0.7087, 0.8478], ["O", 0.8423, 0.653, 0.3818], ["Ga", 0.1661, 0.4206, 0.3358], ["O", 0.7034, 0.2397, 0.8654], ["O", 0.4689, 0.3122, 0.1449], ["Ti", 0.4476, 0.7709, 0.1498], ["O", 0.0626, 0.8334, 0.6765], ["O", 0.8835, 0.297, 0.7166], ["O", 0.2128, 0.4932, 0.9408], ["O", 0.1061, 0.2661, 0.3072], ["Ga", 0.7263, 0.3049, 0.7268], ["O", 0.3199, 0.2661, 0.9525], ["O", 0.8308, 0.4118, 0.5196], ["O", 0.2084, 0.1551, 0.491], ["O", 0.9461, 0.5458, 0.673], ["Ti", 0.2928, 0.9611, 0.2032], ["O", 0.4353, 0.7281, 0.3118], ["O", 0.0312, 0.4872, 0.3789], ["Ti", 0.4475, 0.747, 0.8629], ["O", 0.0452, 0.0549, 0.7215], ["O", 0.5264, 0.999, 0.4719], ["O", 0.684, 0.0039, 0.8895], ["O", 0.3939, 0.5988, 0.0964], ["O", 0.7509, 0.6872, 0.5933], ["O", 0.858, 0.262, 0.3213]]}, "structure_after_r2scan": {"lattice_angstrom": [[12.091, 0.054, -0.269], [0.054, 11.526, 0.06], [-0.269, 0.06, 11.657]], "sites_fractional": [["O", 0.9655, 0.0932, 0.2392], ["O", 0.3111, 0.6185, 0.5209], ["O", 0.5122, 0.0663, 0.6714], ["O", 0.4269, 0.5994, 0.7552], ["Ti", 0.9968, 0.6353, 0.364], ["Ti", 0.7301, 0.5352, 0.593], ["Ga", 0.0841, 0.2953, 0.1391], ["Ti", 0.331, 0.5269, 0.6483], ["O", 0.0505, 0.2981, 0.618], ["O", 0.5348, 0.1287, 0.9925], ["O", 0.4738, 0.2308, 0.4619], ["Ti", 0.5417, 0.8948, 0.6234], ["O", 0.6401, 0.3486, 0.363], ["O", 0.6434, 0.4773, 0.1367], ["O", 0.8623, 0.8909, 0.4727], ["Ti", 0.3624, 0.5988, 0.3787], ["Ga", 0.2331, 0.359, 0.8594], ["O", 0.0739, 0.7333, 0.2709], ["O", 0.3123, 0.0141, 0.3562], ["Ga", 0.7683, 0.2919, 0.4317], ["O", 0.7059, 0.2245, 0.1396], ["Ga", 0.6181, 0.3391, 0.2081], ["O", 0.4603, 0.8536, 0.9962], ["Ti", 0.5166, 0.3905, 0.4772], ["O", 0.5052, 0.7828, 0.5227], ["O", 0.5161, 0.4204, 0.9323], ["Ti", 0.0089, 0.0232, 0.0994], ["O", 0.297, 0.7473, 0.8813], ["O", 0.7103, 0.1385, 0.454], ["O", 0.1535, 0.6661, 0.053], ["O", 0.2317, 0.3879, 0.4719], ["O", 0.9867, 0.8689, 0.0851], ["O", 0.3077, 0.1856, 0.6498], ["Ga", 0.01, 0.8559, 0.5122], ["O", 0.0302, 0.6932, 0.5112], ["O", 0.565, 0.6454, 0.915], ["O", 0.68, 0.473, 0.7423], ["O", 0.6816, 0.8784, 0.6686], ["O", 0.8932, 0.9028, 0.839], ["Ti", 0.199, 0.1166, 0.947], ["Ti", 0.3642, 0.0557, 0.7065], ["Ti", 0.225, 0.0186, 0.477], ["O", 0.2489, 0.3963, 0.7075], ["Ti", 0.8595, 0.2134, 0.1722], ["O", 0.1102, 0.9326, 0.4361], ["O", 0.3032, 0.9562, 0.6036], ["O", 0.4613, 0.9148, 0.2267], ["O", 0.3288, 0.0436, 0.8603], ["Ti", 0.1835, 0.6514, 0.8898], ["O", 0.1421, 0.9626, 0.1889], ["Ti", 0.2003, 0.2883, 0.5808], ["Ga", 0.9519, 0.1625, 0.6682], ["Ti", 0.0308, 0.9182, 0.8095], ["O", 0.9371, 0.3209, 0.1055], ["O", 0.9388, 0.1275, 0.5062], ["O", 0.44, 0.4647, 0.3641], ["O", 0.8112, 0.0718, 0.6693], ["Ti", 0.7047, 0.1287, 0.9821], ["Ga", 0.7758, 0.7579, 0.4318], ["O", 0.247, 0.5656, 0.2822], ["Ti", 0.5712, 0.1452, 0.5373], ["Ti", 0.0494, 0.669, 0.6836], ["O", 0.1863, 0.4088, 0.1551], ["Ga", 0.766, 0.9606, 0.7728], ["O", 0.1851, 0.6111, 0.7193], ["O", 0.1116, 0.1574, 0.0706], ["O", 0.4636, 0.8591, 0.7575], ["Ti", 0.1158, 0.7997, 0.1449], ["O", 0.5754, 0.7049, 0.1358], ["O", 0.1101, 0.9852, 0.9428], ["O", 0.1429, 0.2308, 0.8565], ["Ti", 0.5231, 0.8578, 0.3821], ["Ga", 0.2489, 0.5448, 0.1097], ["O", 0.6589, 0.8234, 0.354], ["O", 0.8605, 0.0977, 0.0479], ["Ga", 0.9422, 0.4036, 0.6407], ["O", 0.4395, 0.4285, 0.6058], ["O", 0.283, 0.8152, 0.1551], ["O", 0.3214, 0.0601, 0.0792], ["Ti", 0.4712, 0.2828, 0.0004], ["Ga", 0.5522, 0.5177, 0.8133], ["Ti", 0.5473, 0.57, 0.0646], ["Ga", 0.432, 0.0103, 0.983], ["Ga", 0.0138, 0.1786, 0.3776], ["Ga", 0.814, 0.0356, 0.5136], ["O", 0.6337, 0.2741, 0.6141], ["O", 0.612, 0.5199, 0.5089], ["O", 0.0559, 0.7259, 0.84], ["O", 0.8534, 0.6634, 0.3422], ["Ga", 0.1664, 0.4212, 0.3249], ["O", 0.7017, 0.2454, 0.8834], ["O", 0.4774, 0.3113, 0.1476], ["Ti", 0.4416, 0.7712, 0.1544], ["O", 0.0409, 0.8379, 0.665], ["O", 0.8726, 0.2918, 0.7287], ["O", 0.2236, 0.4972, 0.9351], ["O", 0.1061, 0.2715, 0.2956], ["Ga", 0.7205, 0.3073, 0.7423], ["O", 0.3296, 0.2676, 0.9526], ["O", 0.8204, 0.4115, 0.5317], ["O", 0.1532, 0.1597, 0.4825], ["O", 0.9507, 0.5498, 0.688], ["Ti", 0.2968, 0.9691, 0.2059], ["O", 0.4358, 0.721, 0.316], ["O", 0.0332, 0.4884, 0.3582], ["Ti", 0.4452, 0.7532, 0.8645], ["O", 0.0419, 0.0528, 0.7325], ["O", 0.5471, 0.988, 0.4783], ["O", 0.6922, 0.0041, 0.8976], ["O", 0.3946, 0.6011, 0.096], ["O", 0.7685, 0.6791, 0.5676], ["O", 0.8735, 0.265, 0.3288]]}, "notes_on_the_results": {"known_limit": "Against 12 measured cases on GaN and SiC, ten of this method's conduction edges were within about 0.8 eV, as often high as low. MgO's was about 3 eV too low, and that of an oxide of Al and Ti 1.5 eV too high. So a change in the barrier for electrons between insulators was no better than predicting none. "}, "run_times": ["r²SCAN and HSE06 on the channel's crystal in our DFT code (4 atoms): 11 s on 16 vCPUs (Intel Xeon).", "melt, quench and vibrations of the glass with PET-MAD, 6 runs (112 atoms): 2,426 to 2,593 s each on 4 vCPUs (AMD EPYC).", "r²SCAN relaxation of the glass in our DFT code, 6 runs (112 atoms): 169 to 519 s each on 16 vCPUs (AMD EPYC).", "levels of the glass in our DFT code, once with HSE06 and twice with dielectric-dependent PBE0, 6 runs (112 atoms): 354 to 638 s each on 16 vCPUs (AMD EPYC).", "melt and quench of the insulator on the channel with PET-MAD, 10 runs (289 atoms): 743 to 1,578 s each on 16 vCPUs (AMD EPYC, Intel Xeon).", "r²SCAN relaxation of the stack in our DFT code, 10 runs (379 atoms): 341 to 715 s each on 16 vCPUs (AMD EPYC)."]}